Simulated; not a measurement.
{"series": "Cu through openings in monolayer h-BN", "what_changes": "the opening", "about": "These values are gathered from the members' own records, and the series may have further members that aren't given here. A pair of members is compared in the methods that have both. The methods disagree on it if two put it in opposite orders, each by more than any stated margin, and it's otherwise too close to tell if one is within that margin. Signs are counted likewise. A percentage is null where the mean size is within the margin. Agreement between methods doesn't show that they're right.", "quantities": [{"quantity": "the barrier for one neutral atom to pass through, from where it lands on the upper face (0 where it falls into the opening; a low one can hide a deep trap, as it leaves out the energy to get away), in eV", "methods_and_checks": ["Plane-wave PAW DFT in our DFT code, on a neutral, free-standing sheet. r²SCAN+rVV10 (in TaS₂ and NbS₂, rev-vdW-DF2) relaxed the minima and paths, which the learned potential PET-MAD-S 1.6 proposed, and the other functionals are single points at its structures. The barriers are unchecked, as we found no measured one for a metal's passage through a known opening. Against related measurements, mostly on supported sheets or bulk crystals, r²SCAN+rVV10 missed two of our marks. Taking a top under the free atom's energy plus 0.3 eV as passable, it gave 4 of 5 reported outcomes (3 of them inferred with DFT's help), but not the only one that was blocked, Au at bilayer silica. For K on graphene it gave a binding 46% (0.46 eV) stronger, and a height just over 7% lower, than those on graphite, against marks of 25% and 7%. It met our marks on 6 bond lengths in graphene's holes (1.2% off on average; 4 are EXAFS fits of N-doped carbon powders) and on adatoms' sites and magnetism (5 of 6 right, but not Co's site). The search can miss a lower path or minimum. A second one, with other random starts and twice the effort, moved 5 of 58 random cases' barriers by over 0.1 eV: one down by 0.4 eV (53%), and four up by 8 to 14%. Another learned potential led DFT to a barrier over 0.1 eV lower in 2 of 27 (by 4 to 5%), and to such a deeper minimum in 1 of 28 (by 7% of its binding). Cells about twice as large moved 10 barriers by 0.05 eV on average (1.5% of their mean, but 45% of the smallest), and their binding energies by up to 7%, though the cases that depend most on the k-mesh weren't among them. In 4 cases VASP, on the same structures, differed by up to 0.02 eV in the barrier (at most 8%) and up to 0.13 eV in the binding energy (29% of that one)."], "members": [{"member": "a 21.8° tilt boundary of pentagons and heptagons, with B–B bonds", "r²SCAN+rVV10": 3.19, "HSE06+rVV10": 3.69, "rev-vdW-DF2": 3.36, "RPBE": 3.29}, {"member": "a 21.8° tilt boundary of pentagons and heptagons, with N–N bonds", "r²SCAN+rVV10": 1.69, "HSE06+rVV10": 2.52, "rev-vdW-DF2": 1.86, "RPBE": 1.66}, {"member": "no defect", "r²SCAN+rVV10": 6.47, "HSE06+rVV10": 6.96, "rev-vdW-DF2": 6.51, "RPBE": 6.3}, {"member": "a single B vacancy", "note": "In r²SCAN+rVV10 the cell's moment is 2 μB at the upper landing and 0 at the top, so the barrier assumes that the spin changes freely on the way. In r²SCAN+rVV10 the opening holds the atom 6.0 eV more tightly than the perfect sheet does, so getting away costs more than passing.", "r²SCAN+rVV10": 0.66, "HSE06+rVV10": 0.72, "rev-vdW-DF2": 0.51, "RPBE": 0.57}, {"member": "a single B vacancy whose 3 rim atoms are replaced by O", "r²SCAN+rVV10": 2.39, "HSE06+rVV10": 2.54, "rev-vdW-DF2": 2.43, "RPBE": 2.51}, {"member": "a single N vacancy", "note": "In r²SCAN+rVV10 the opening holds the atom 2.4 eV more tightly than the perfect sheet does, so getting away costs more than passing.", "r²SCAN+rVV10": 2.18, "HSE06+rVV10": 2.45, "rev-vdW-DF2": 2.45, "RPBE": 2.65}, {"member": "a divacancy", "note": "From above the atom relaxes as far as it does from below, so no barrier was found on the way in. What holds it back is the depth of its minimum. In r²SCAN+rVV10 the opening holds the atom 6.2 eV more tightly than the perfect sheet does, so getting away costs more than passing.", "r²SCAN+rVV10": 0.0}, {"member": "a four-atom hole (one B and its three neighbours)", "note": "From above the atom relaxes as far as it does from below, so no barrier was found on the way in. What holds it back is the depth of its minimum. In r²SCAN+rVV10 the opening holds the atom 1.5 eV more tightly than the perfect sheet does, so getting away costs more than passing.", "r²SCAN+rVV10": 0.0}, {"member": "a four-atom hole (one N and its three neighbours)", "note": "From above the atom relaxes as far as it does from below, so no barrier was found on the way in. What holds it back is the depth of its minimum. In r²SCAN+rVV10 the opening holds the atom 5.3 eV more tightly than the perfect sheet does, so getting away costs more than passing.", "r²SCAN+rVV10": 0.0}, {"member": "a four-atom hole (one N and its three neighbours) whose 6 rim atoms are replaced by O", "r²SCAN+rVV10": 0.55, "HSE06+rVV10": 0.49, "rev-vdW-DF2": 0.5, "RPBE": 0.72}, {"member": "a four-atom hole (one N and its three neighbours) whose 6 rim atoms each carry one H", "r²SCAN+rVV10": 0.66, "HSE06+rVV10": 0.71, "rev-vdW-DF2": 0.69, "RPBE": 0.74}, {"member": "a six-atom hole (one ring)", "note": "From above the atom relaxes as far as it does from below, so no barrier was found on the way in. What holds it back is the depth of its minimum. In r²SCAN+rVV10 the opening holds the atom 3.6 eV more tightly than the perfect sheet does, so getting away costs more than passing.", "r²SCAN+rVV10": 0.0}, {"member": "a six-atom hole (one ring) whose 6 rim atoms each carry one H", "r²SCAN+rVV10": 0.61, "HSE06+rVV10": 0.69, "rev-vdW-DF2": 0.55, "RPBE": 0.57}], "agreement": {"margin": 0.1, "all methods": {"on_each_member's_sign": {"agree": 9, "disagree": 0}, "on_each_pair's_order": {"agree": 27, "disagree": 3, "too_close_to_tell": 6}}, "HSE06+rVV10 against r²SCAN+rVV10": {"on_each_member's_sign": {"agree": 9, "disagree": 0}, "on_each_pair's_order": {"agree": 29, "disagree": 0, "too_close_to_tell": 7}, "mean_difference": 0.263, "mean_absolute_difference_as_percent_of_the_mean_size": 13.5, "mean_absolute_difference_in_changes_between_members_as_percent_of_their_mean_size": 16.4}, "rev-vdW-DF2 against r²SCAN+rVV10": {"on_each_member's_sign": {"agree": 9, "disagree": 0}, "on_each_pair's_order": {"agree": 30, "disagree": 0, "too_close_to_tell": 6}, "mean_difference": 0.0511, "mean_absolute_difference_as_percent_of_the_mean_size": 5.3, "mean_absolute_difference_in_changes_between_members_as_percent_of_their_mean_size": 7.7}, "RPBE against r²SCAN+rVV10": {"on_each_member's_sign": {"agree": 9, "disagree": 0}, "on_each_pair's_order": {"agree": 29, "disagree": 2, "too_close_to_tell": 5}, "mean_difference": 0.0678, "mean_absolute_difference_as_percent_of_the_mean_size": 6.9, "mean_absolute_difference_in_changes_between_members_as_percent_of_their_mean_size": 10.4}}}, {"quantity": "the atom's binding energy in the deepest minimum that was found at the opening with the sheet's atoms in their places, from the free atom (positive where it binds), in eV", "methods_and_checks": ["Plane-wave PAW DFT in our DFT code, on a neutral, free-standing sheet. r²SCAN+rVV10 (in TaS₂ and NbS₂, rev-vdW-DF2) relaxed the minima and paths, which the learned potential PET-MAD-S 1.6 proposed, and the other functionals are single points at its structures. The barriers are unchecked, as we found no measured one for a metal's passage through a known opening. Against related measurements, mostly on supported sheets or bulk crystals, r²SCAN+rVV10 missed two of our marks. Taking a top under the free atom's energy plus 0.3 eV as passable, it gave 4 of 5 reported outcomes (3 of them inferred with DFT's help), but not the only one that was blocked, Au at bilayer silica. For K on graphene it gave a binding 46% (0.46 eV) stronger, and a height just over 7% lower, than those on graphite, against marks of 25% and 7%. It met our marks on 6 bond lengths in graphene's holes (1.2% off on average; 4 are EXAFS fits of N-doped carbon powders) and on adatoms' sites and magnetism (5 of 6 right, but not Co's site). The search can miss a lower path or minimum. A second one, with other random starts and twice the effort, moved 5 of 58 random cases' barriers by over 0.1 eV: one down by 0.4 eV (53%), and four up by 8 to 14%. Another learned potential led DFT to a barrier over 0.1 eV lower in 2 of 27 (by 4 to 5%), and to such a deeper minimum in 1 of 28 (by 7% of its binding). Cells about twice as large moved 10 barriers by 0.05 eV on average (1.5% of their mean, but 45% of the smallest), and their binding energies by up to 7%, though the cases that depend most on the k-mesh weren't among them. In 4 cases VASP, on the same structures, differed by up to 0.02 eV in the barrier (at most 8%) and up to 0.13 eV in the binding energy (29% of that one)."], "members": [{"member": "a 21.8° tilt boundary of pentagons and heptagons, with B–B bonds", "r²SCAN+rVV10": 1.2, "HSE06+rVV10": 0.8, "rev-vdW-DF2": 1.04, "RPBE": 0.66}, {"member": "a 21.8° tilt boundary of pentagons and heptagons, with N–N bonds", "r²SCAN+rVV10": 0.86, "HSE06+rVV10": 0.14, "rev-vdW-DF2": 0.52, "RPBE": 0.33}, {"member": "no defect", "r²SCAN+rVV10": 0.58, "HSE06+rVV10": 0.26, "rev-vdW-DF2": 0.35, "RPBE": -0.12}, {"member": "a single B vacancy", "r²SCAN+rVV10": 6.58, "HSE06+rVV10": 6.08, "rev-vdW-DF2": 6.13, "RPBE": 5.5}, {"member": "a single B vacancy whose 3 rim atoms are replaced by O", "r²SCAN+rVV10": 0.61, "HSE06+rVV10": 0.28, "rev-vdW-DF2": 0.28, "RPBE": -0.28}, {"member": "a single N vacancy", "r²SCAN+rVV10": 2.97, "HSE06+rVV10": 2.52, "rev-vdW-DF2": 2.8, "RPBE": 2.27}, {"member": "a divacancy", "r²SCAN+rVV10": 6.8, "HSE06+rVV10": 6.26, "rev-vdW-DF2": 6.14, "RPBE": 5.35}, {"member": "a four-atom hole (one B and its three neighbours)", "r²SCAN+rVV10": 2.05, "HSE06+rVV10": 1.49, "rev-vdW-DF2": 1.53, "RPBE": 0.95}, {"member": "a four-atom hole (one N and its three neighbours)", "r²SCAN+rVV10": 5.87, "HSE06+rVV10": 5.03, "rev-vdW-DF2": 4.33, "RPBE": 3.58}, {"member": "a four-atom hole (one N and its three neighbours) whose 6 rim atoms are replaced by O", "r²SCAN+rVV10": 0.52, "HSE06+rVV10": 0.23, "rev-vdW-DF2": 0.25, "RPBE": -0.22}, {"member": "a four-atom hole (one N and its three neighbours) whose 6 rim atoms each carry one H", "r²SCAN+rVV10": 0.66, "HSE06+rVV10": 0.31, "rev-vdW-DF2": 0.42, "RPBE": -0.06}, {"member": "a six-atom hole (one ring)", "r²SCAN+rVV10": 4.14, "HSE06+rVV10": 3.72, "rev-vdW-DF2": 3.8, "RPBE": 3.34}, {"member": "a six-atom hole (one ring) whose 6 rim atoms each carry one H", "r²SCAN+rVV10": 0.65, "HSE06+rVV10": 0.3, "rev-vdW-DF2": 0.41, "RPBE": 0.0}], "agreement": {"margin": 0.1, "all methods": {"on_each_member's_sign": {"agree": 8, "disagree": 3, "too_close_to_tell": 2}, "on_each_pair's_order": {"agree": 62, "disagree": 5, "too_close_to_tell": 11}}, "HSE06+rVV10 against r²SCAN+rVV10": {"on_each_member's_sign": {"agree": 13, "disagree": 0}, "on_each_pair's_order": {"agree": 63, "disagree": 4, "too_close_to_tell": 11}, "mean_difference": -0.467, "mean_absolute_difference_as_percent_of_the_mean_size": 18.1, "mean_absolute_difference_in_changes_between_members_as_percent_of_their_mean_size": 6.8}, "rev-vdW-DF2 against r²SCAN+rVV10": {"on_each_member's_sign": {"agree": 13, "disagree": 0}, "on_each_pair's_order": {"agree": 68, "disagree": 0, "too_close_to_tell": 10}, "mean_difference": -0.422, "mean_absolute_difference_as_percent_of_the_mean_size": 16.4, "mean_absolute_difference_in_changes_between_members_as_percent_of_their_mean_size": 12.2}, "RPBE against r²SCAN+rVV10": {"on_each_member's_sign": {"agree": 8, "disagree": 3, "too_close_to_tell": 2}, "on_each_pair's_order": {"agree": 69, "disagree": 1, "too_close_to_tell": 8}, "mean_difference": -0.938, "mean_absolute_difference_as_percent_of_the_mean_size": 36.4, "mean_absolute_difference_in_changes_between_members_as_percent_of_their_mean_size": 17.6}}}]}